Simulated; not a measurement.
{"formula": "ScCrC2", "space_group": "P6_3/mmc", "property": "orbital make-up of the electronic states", "method": {"name": "r²SCAN, with Löwdin's projections of the states", "program": "our DFT code", "known_error": "In our tests on 61 crystals, our DFT code and VASP agreed within 0.05 eV on a centre and 1 point on a share nine times in ten, but another choice of orbitals often changes a share by 10 to 60% of itself, and typically moves a centre by 0.1 eV, or by 0.3 for an early metal's d and 0.7 for a metal's p."}, "notes": ["Our DFT code projects the states on free atoms' orbitals, made orthogonal by Löwdin's method, and our own script averages over energy, so counts and shares are approximate.", "A shell's centre is the mean energy of the middle 80% of its filled states, over all its element's atoms, and its marks are the means around their 10% and 90% points. Its count includes its share of the bonds, so a formally empty shell has one too.", "Energies are from the Fermi level, and states are counted down to −17 eV. A shell may have gaps between its marks, so its centre is a mean and needn't be a level. Weight in a distant band can pull a mark far out, and the centre too.", "Densities of states are of both spins, and are converged to about 5%, except beside narrow peaks and in dips. Those at the Fermi level are averaged over about 0.1 eV, so beside a steep edge they take in its tail.", "The rest of the states lies in shells that aren't named, such as most elements' outer s, or in no orbital, as between the atoms. Most metals' empty p shells aren't projected on, so their neighbours' counts and shares take in part of that weight.", "The d shell of Sc is wide enough to take in part of the neighbours' states, so its weight in the filled states and at the Fermi level can be too high.", "The remaining notes are on the crystal's structure and ground state.", "r²SCAN puts the magnetic metals Cr, Fe and Co too low in energy beside many of their compounds, so one that has been made can seem unstable, most of all where that element is among its competing phases.", "r²SCAN can give a metal moments that are too large, or that the real one lacks, and can choose the wrong order."], "structure": {"cell": {"a": 3.266, "c": 9.005}, "sites": [["Sc", "2a", 0, 0, 0], ["Cr", "2c", "1/3", "2/3", 0.25], ["C", "4f", "1/3", "2/3", 0.6652]], "relaxed_in": "r²SCAN", "starting_structure": "a calculated one from the Materials Project"}, "values": {"filled_shells": {"Sc 3d": {"electrons_per_atom": 1.8, "centre_eV": -3.37, "lower_mark_eV": -8.5, "upper_mark_eV": -0.5}, "Cr 3d": {"electrons_per_atom": 5.0, "centre_eV": -3.04, "lower_mark_eV": -7.8, "upper_mark_eV": -0.6}, "C 2p": {"electrons_per_atom": 3.3, "centre_eV": -5.15, "lower_mark_eV": -9.6, "upper_mark_eV": -2.4}}, "states_at_the_fermi_level_per_eV_per_atom": 0.37, "mean_states_per_eV_per_atom_in_ranges_from_the_fermi_level": {"−1.5 to 0 eV": 0.32, "−0.3 to 0 eV": 0.38, "0 to 0.3 eV": 0.46, "0 to 1.5 eV": 0.58}, "shares_at_the_fermi_level_percent": {"Cr 3d": 59, "Sc 3d": 25, "C 2p": 13, "the rest": 3}, "states_at_the_fermi_level_per_eV_per_atom_of_its_element": {"Sc 3d": 0.37, "Cr 3d": 0.86, "C 2p": 0.093}}, "ground_state": {"method": "r²SCAN", "program": "our DFT code", "energy_above_hull_meV_per_atom": 1, "magnetic_order": "antiferromagnetic"}, "notes_on_the_results": {"notes": ["Within 1.5 eV of the Fermi level the density of states, per eV and atom and averaged over about 0.1 eV, is highest (0.75) at the upper end of that range. Within 1.5 eV of the Fermi level it is lowest (0.26) at −1.00 eV."]}, "run_times": {"this_property": ["Our DFT code, r²SCAN single point with density of states (16 atoms, 308 k-points, 1,920-point k-mesh for the density of states, spin-polarised): 93 s on 16 vCPUs (Intel Xeon)."]}}